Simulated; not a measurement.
{"material": "amorphous ZnSnO₃", "defect": "interstitial Li", "method": "These results are calculated by density functional theory, in the hybrid HSE06 unless a key names another functional. The film is modelled by 6 periodic cells, with no surface, which were chosen from 8 for a low energy and a wide gap. First the learned potential PET-MAD-S 1.6 quenched them from the melt at about 60 K/ps, with springs to keep hot anions from pairing. r²SCAN then aged each by keeping whichever of over 100 local disturbances lowered it, and r²SCAN+rVV10 relaxed it to zero stress. Plain r²SCAN then relaxed its atoms once more. Each site is a random hollow of a cell. The film only relaxes about the defect, and isn't melted or annealed with it, so an impurity that was there during growth may be bonded otherwise. The search can move the defect by a bond or more, and to another place at each charge. Our plane-wave PAW DFT code relaxed each charge at fixed volume and spin, first in r²SCAN (500 eV) from distorted starts and from the neighbouring charges' structures, and then in HSE06 (450 eV) from the best of those, at the k-point (¼, ¼, ¼), with Γ too for the band edges. Spin–orbit coupling and zero-point motion are left out. Charged cells have Kumagai and Oba's correction, and vertical levels that of Gake et al., both in our own code, with the film's dielectric constants from perturbation theory in r²SCAN, at Γ in one to three of its cells.", "known_error": "In our tests, mostly on vacancies, H and main-group guests in oxides and nitrides, a site's thermodynamic level in HSE06 moved by 0.05 eV in VASP at the same structures (root mean square), by 0.2 in a cell four times as large, and by 0.2 with 60% more starts, which moved a mean of six sites by 0.1. Most hardly moved, and a few by 1 eV or more. Those starts moved HSE06's vertical levels by 0.4 eV, and formation energies in both HSE06 and r²SCAN by 0.2, apart from two sites in Si₃N₄. Where we compared them, HSE06's gaps of such cells lay from about 1.5 eV under measured ones (SiO₂ and AlN) to about 1 over (Nb₂O₅), so whether a level near an edge is in a real film's gap isn't settled.", "check_against_measurements": "In HSE06, eleven vertical levels in amorphous oxides were 0.9 eV from measured absorption, photoemission and detrapping energies (root mean square), which misses our bar of 0.6, though an absorption also has the attraction that these leave out. The error in a change was 1.2 eV, against 2.1 for predicting none. HSE06's thermodynamic levels in two silicate glasses failed against redox potentials in melts: under 80% of pairs were in order, and changes were worse than predicting none. A melt compensates each charge and these cells don't, and the errors follow the defect's charge, by about 1 eV for each unit.", "definitions": "A level is the Fermi level at which two relaxed charges are equal in energy, whatever barrier lies between them. A vertical level keeps the atoms of its first charge, and has no attraction between electron and hole. Each method's edges are its own highest filled and lowest empty levels of the same cell with nothing added. They can be tail states, and they and the film's own traps can lie on the miscoordinated atoms that a fast quench leaves. U is the level at which a charge gains an electron less that at which it loses one. It is given only at sites where every carrier is on or beside the defect, and the spin on the Li changes in both steps with no bond between anions made or broken, so its mean needn't be the difference of the mean levels. A carrier counts as spread if under about half of it lies in a sphere of 15 atoms' volume. So small a cell can't hold a shallow, hydrogen-like state. A state with no unpaired electron is spin-restricted. Each method has its own state of each charge, which is the lowest that it found, except that one with a spread carrier has to be 0.7 eV lower to count, and one with a carrier trapped elsewhere 0.5 eV. Charges that weren't tried can be lower, as the film itself can trap further carriers. A bond is any contact within 0.45 Å of the covalent radii's sum that no third atom bridges at over 80°. Formation energies have the Fermi level at the method's own valence edge, and exchange atoms with bcc Li. They leave out what the glass itself gained, where undoing the defect shows a gain. If the Li held all the change, its formal valence would be the charge. An atom's spin or share is that in its Voronoi cell.", "charges_tried": ["+1", "0"], "site": "5 of 6", "place_angstrom": [10.64, 9.39, 8.23], "the_host_cells_atoms_by_number_of_bonds_in_r2scan": {"O": {"3": 44, "4": 19}, "Sn": {"5": 6, "6": 15}, "Zn": {"3": 1, "4": 15, "5": 5}}, "structure_before_relaxing_made_from_the_r2scan_host": {"lattice_angstrom": [[10.829, -0.054, -0.116], [-0.051, 10.991, 0.168], [-0.115, 0.17, 10.831]], "positions_angstrom": {"O1": [5.59, 1.34, 6.99], "O2": [10.02, 7.13, 3.83], "O3": [5.53, 1.42, 10.45], "O4": [0.97, 8.15, 5.74], "O5": [3.1, 6.61, 8.19], "O6": [7.96, 2.64, 5.92], "O7": [8.58, 5.85, 9.74], "O8": [3.0, 1.12, 8.79], "O9": [9.78, 3.94, 2.46], "O10": [4.75, 8.95, 3.37], "O11": [2.29, 5.01, 5.63], "O12": [2.45, 0.02, 1.31], "O13": [3.14, 5.42, 10.56], "O14": [0.18, 4.65, 10.52], "O15": [4.3, 9.68, 7.27], "O16": [6.32, 9.38, 0.71], "O17": [3.99, 10.98, 5.03], "O18": [1.65, 11.0, 6.86], "O19": [8.86, 8.48, 10.56], "O20": [10.04, 9.82, 4.89], "O21": [0.06, 1.63, 1.02], "O22": [8.53, 11.06, 10.57], "O23": [6.7, 10.26, 5.08], "O24": [7.37, 0.75, 2.51], "O25": [5.36, 3.75, 1.13], "O26": [0.18, 2.15, 6.53], "O27": [10.34, 6.23, 1.42], "O28": [4.1, 4.98, 3.24], "O29": [10.47, 1.85, 9.08], "O30": [9.43, 8.11, 7.89], "O31": [7.02, 9.9, 8.58], "O32": [8.67, 6.55, 5.96], "O33": [-0.08, 9.27, 1.86], "O34": [9.08, 0.14, 7.23], "O35": [9.76, 4.13, 7.56], "O36": [1.73, 3.93, 8.41], "O37": [1.72, 7.09, 3.13], "O38": [7.68, 6.02, 1.39], "O39": [1.74, 1.89, 4.02], "O40": [0.34, 10.25, 9.75], "O41": [8.08, 3.14, 0.38], "O42": [8.03, 9.15, 2.89], "O43": [6.97, 3.7, 3.3], "O44": [9.81, 1.39, 3.95], "O45": [5.64, 7.29, 9.68], "O46": [4.26, 2.4, 3.42], "O47": [1.15, 7.55, 10.08], "O48": [1.65, 4.16, 2.46], "O49": [5.39, 4.43, 5.74], "O50": [2.81, 2.67, 11.07], "O51": [6.69, 6.54, 3.9], "O52": [7.55, 2.42, 8.59], "O53": [7.12, 5.17, 7.52], "O54": [5.1, 3.88, 8.73], "O55": [4.78, 6.73, 1.62], "O56": [3.26, 2.58, 6.41], "O57": [4.83, 0.5, 1.97], "O58": [1.57, 10.34, 3.98], "O59": [0.53, 6.11, 7.54], "O60": [10.59, 4.4, 4.78], "O61": [3.67, 9.74, 10.33], "O62": [3.77, 7.46, 5.21], "O63": [6.07, 7.85, 6.53], "Sn64": [9.12, 9.78, 8.98], "Sn65": [6.37, 3.23, 7.13], "Sn66": [3.69, 0.75, 10.75], "Sn67": [3.3, 4.15, 1.37], "Sn68": [0.3, 5.53, 3.24], "Sn69": [3.69, 3.75, 4.83], "Sn70": [9.11, 6.01, 7.84], "Sn71": [0.68, 4.13, 6.64], "Sn72": [3.1, 0.59, 3.19], "Sn73": [9.31, 4.73, 0.6], "Sn74": [6.05, 5.35, 2.4], "Sn75": [2.3, 6.93, 6.41], "Sn76": [0.51, 0.6, 5.14], "Sn77": [6.04, 2.21, 2.37], "Sn78": [6.69, 6.14, 5.83], "Sn79": [0.55, 8.67, 3.74], "Sn80": [3.68, 0.59, 6.79], "Sn81": [4.95, 9.14, 5.39], "Sn82": [1.51, 5.75, 9.39], "Sn83": [6.21, 10.0, 2.59], "Sn84": [9.23, 2.17, 7.5], "Zn85": [6.58, 10.94, 10.15], "Zn86": [8.8, 9.61, 1.2], "Zn87": [7.02, 11.01, 6.89], "Zn88": [3.4, 3.05, 8.45], "Zn89": [4.63, 5.74, 9.18], "Zn90": [8.48, 10.83, 4.2], "Zn91": [3.67, 7.14, 3.21], "Zn92": [6.38, 3.17, 10.1], "Zn93": [0.3, 2.49, 2.72], "Zn94": [9.81, 8.19, 5.99], "Zn95": [5.59, 8.6, 8.3], "Zn96": [10.76, 7.73, 0.39], "Zn97": [8.34, 7.21, 2.96], "Zn98": [9.13, 1.87, 10.69], "Zn99": [0.98, 0.76, 8.34], "Zn100": [8.88, 3.23, 4.21], "Zn101": [0.57, 10.82, 0.89], "Zn102": [7.39, 7.23, 10.49], "Zn103": [1.99, 9.17, 9.72], "Zn104": [4.83, 8.13, 0.33], "Zn105": [0.9, 2.86, 10.41], "Li106": [10.64, 9.39, 8.23]}}, "gap_in_hse06_ev": 2.44, "gap_in_r2scan_ev": 1.25, "levels": [{"charges": "+1/0", "above_valence_edge_in_hse06_ev": null, "below_conduction_edge_in_hse06_ev": null, "notes_on_hse06": ["Here there is no value, as a carrier is spread over the cell at charge 0."]}], "states_in_hse06": [{"charge": "+1", "unpaired_electrons": 0, "lowest_of_the_charges_tried_at_fermi_levels": "throughout the gap", "formation_energy_in_r2scan_ev": -3.93, "correction_included_in_hse06_ev": 0.18, "bonds_of_the_added_Li": "O at 1.85, O at 2.09, O at 2.16, O at 2.31, O at 2.33 Å", "unpaired_electrons_tried_in_either_method": [0], "starts": {"HSE06": 2, "r²SCAN": 7}, "largest_force_ev_per_angstrom": 0.042, "relaxed_positions_of_atoms_that_moved_over_0.15_angstrom": {"O4": [1.25, 8.32, 5.86], "O7": [8.66, 5.94, 9.64], "O10": [4.89, 8.96, 3.44], "O20": [10.04, 9.85, 5.06], "O23": [7.01, 9.97, 5.39], "O24": [7.34, 0.71, 2.67], "O30": [9.33, 8.26, 7.7], "O32": [8.48, 6.65, 5.89], "O33": [-0.08, 9.21, 2.01], "O37": [1.7, 7.12, 3.32], "O39": [1.89, 1.99, 4.03], "O40": [0.34, 10.07, 9.12], "O46": [4.42, 2.25, 3.62], "O58": [1.42, 10.48, 3.86], "O62": [3.94, 7.34, 5.2], "Sn70": [9.11, 6.12, 7.71], "Sn76": [0.55, 0.74, 5.11], "Sn78": [6.55, 6.05, 5.8], "Sn79": [0.48, 8.65, 4.01], "Zn87": [7.02, 11.1, 7.03], "Zn93": [0.35, 2.66, 2.73], "Zn94": [8.49, 8.64, 5.94], "Zn101": [0.6, 10.94, 1.76], "Li106": [11.09, 9.16, 7.03]}}, {"charge": "0", "unpaired_electrons": 1, "carriers": "some spread over the cell", "bonds_of_the_added_Li": "O at 1.85, O at 2.10, O at 2.15, O at 2.28, O at 2.33 Å", "atoms_with_most_spin": [{"atom": "Sn77", "spin": 0.05, "from_the_added_atom_angstrom": 7.8, "bonds": "O at 1.98, O at 1.99, O at 2.03, O at 2.10, O at 2.14 Å"}], "unpaired_electrons_tried_in_either_method": [1], "starts": {"HSE06": 6, "r²SCAN": 17}, "largest_force_ev_per_angstrom": 0.029, "relaxed_positions_of_atoms_that_moved_over_0.15_angstrom": {"O4": [1.24, 8.32, 5.86], "O7": [8.66, 5.95, 9.64], "O20": [10.03, 9.86, 5.06], "O23": [7.02, 9.97, 5.39], "O24": [7.34, 0.69, 2.68], "O30": [9.33, 8.27, 7.69], "O32": [8.48, 6.65, 5.88], "O33": [-0.09, 9.22, 2.01], "O37": [1.7, 7.13, 3.31], "O39": [1.89, 1.99, 4.03], "O40": [0.34, 10.07, 9.11], "O46": [4.43, 2.26, 3.6], "O58": [1.42, 10.48, 3.86], "O62": [3.94, 7.34, 5.2], "Sn70": [9.12, 6.12, 7.71], "Sn76": [0.56, 0.75, 5.11], "Sn78": [6.55, 6.05, 5.8], "Sn79": [0.48, 8.66, 4.0], "Zn87": [7.02, 11.1, 7.03], "Zn93": [0.35, 2.67, 2.74], "Zn94": [8.49, 8.64, 5.93], "Zn101": [0.61, 10.95, 1.76], "Li106": [11.09, 9.19, 7.02]}}]}